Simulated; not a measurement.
{"fragment": "SiH3Cl", "formula": "SiH3Cl", "covered_by": "Br*, 12 in the cell, or 8.8 a nm²", "face": "C54-TiSi₂(111)", "about": "Part of a network of reactions for the thermal atomic layer deposition of TiSi2 on itself. The slab was cut from the crystal at rev-vdW-DF2's lattice (a = 4.805, b = 8.267, c = 8.541 Å), and is 6.9 Å thick, with its lowest 42% of atoms held and Si outermost. In rev-vdW-DF2 it had the lowest surface energy of 26 endings of 9 low-index faces that aren't polar, each in its smallest cell, at chemical potentials midway between those of the film's equilibria with its two neighbouring solids. In rev-vdW-DF2's tests of this slab with Cl, CO and an adatom, a finer k-mesh than the energies' moved an energy of adsorption by up to 0.01 eV (1.1%), a wider cell (where the site was the same) by 0.006 eV (0.5%), and more held layers by 0.04 eV (3.5%), where the percentages are of those energies' mean size. The film is taken to be this form of the crystal, though it may grow in another, or be amorphous.", "method": "Plane-wave PAW DFT in our DFT code. rev-vdW-DF2 made the structures and vibrations, from starts that learned potentials proposed, and r²SCAN+rVV10, optB88-vdW and RPBE are single points on those structures. optB88-vdW is close kin to rev-vdW-DF2, so their agreement shows little. RPBE has no dispersion, so it binds large fragments too weakly, to the slab and to each other. A star marks what is adsorbed. Energies are electronic, with no zero-point energy unless they say so. PET-MAD ran with D3 dispersion. The slab is Ti24Si48, with its lowest 30 atoms held, in a cell of 1.36 nm² by 27.5 Å, with a dipole correction. Its k-mesh is 2×2 shifted for structures and 3×3 for energies, which are extrapolated from a Gaussian smearing of 0.2 eV. Each energy had a search for lower electronic states. rev-vdW-DF2's also tested for a magnet, and the other methods have spin only where it found one. In a bond or a structure the slab's atoms are marked (s) and the layer's (l), and z is from the slab's highest atom under the layer alone. Atoms count as bonded within 1.22 times the sum of their covalent radii plus 0.1 Å, and hollows of different stacking aren't told apart. Wavenumbers are with the slab held still, so by the reduced mass the stretch of a bond to one of its atoms is too low, by up to about half where that atom is much the lighter. The layer is held still too, so the stretch of a heavy atom's bond to one of its light atoms can be several times too low. The layer's copies are spectators, and whatever the equation names is added to them. Every structure has that same count, which stay whole on the slab but are arranged anew, and its energy is taken against the layer alone, as its own search arranged it, which needn't be the lowest way. What is added can squeeze the spectators into the rest of a small cell, which can cost more than on a wide face at this coverage. Only a metal atom that is added, bare or in a complex, may bond to spectators, and not if one of its ligands is their like. Any other bond to one counts as another species, and so as another step. Whether such a layer would form, or last at a process's temperature, isn't tested here.", "the_layer_alone_in_rev-vdW-DF2": {"copies_by_their_bonds": {"Br to 1 Si and 1 Ti": 5, "Br to 1 Si": 4, "Br to 1 Si and 2 Ti": 2, "Br to 2 Si and 1 Ti": 1}, "it_rebuilds_the_face": "It moves atoms of the slab by up to about 1.8 Å."}, "known_errors": ["Against 9 binding energies of H, O and small molecules on Ru, Rh and Ir, derived from measurements, the mean absolute error was 0.33 eV (29% of the mean size) in rev-vdW-DF2, 0.49 (43%) in r²SCAN+rVV10, 0.33 (29%) in optB88-vdW and 0.29 (25%) in RPBE. In rev-vdW-DF2, all of them were too strong. RPBE's error is mostly that of NH₃ and two alkanes, which it binds too weakly or not at all. In rev-vdW-DF2, 7 differences between them of over 0.2 eV (0.61 on average) were 25% off, and 100% had the right sign. So rev-vdW-DF2 missed our pass mark (0.2 eV and 25%, with differences under 50% off and 85% right in sign). Trends between faces are barely tested. No measured case had a halogen, a precursor or a large ligand, or was on Mo or a compound.", "That check is of clean faces. Among spectators only two values were checked, water's binding among O on Ru and CO's barrier to burning among O on Rh (with 0.44 of a layer, against the measured 0.5), and the mean absolute error was 0.18 eV (20% of the mean size) in rev-vdW-DF2, 0.33 (37%) in r²SCAN+rVV10, 0.18 (21%) in optB88-vdW and 0.27 (30%) in RPBE. These are too few for a pass.", "A lower arrangement may exist. A fragment that is no step's reactant has seldom had such a start.", "Of 161 random states and tops on covered faces, a search twice as long from another seed found one lower by over 0.1 eV for 29 (18%), by 1.12 eV at most, and only a higher one for 25. It found one for 1 of the 2 that had none.", "In 14 random cases with no spin in the narrower cells, VASP's r²SCAN+rVV10 gave the saddles' heights over their two ends within 0.008 eV of this program's on average (1.0% of their mean size), and 0.04 eV at worst."], "search": "The learned potential PET-MAD relaxed 112 starts, and then 96 changes to the lowest. The starts brought the free molecule down onto the layer or into a hole in it, or took its poses from the clean face, so a lower form may lie behind a barrier. One more had DFT's state on the clean face, held while the spectators settled. Some were set aside, as one of the slab's atoms left its site (19 starts); a spectator rose out of contact with the slab (1 start); it broke up (1 start). Another learned potential relaxed the lowest again. DFT relaxed 5 of the proposed structures.", "reaction": "SiH3Cl(g) → SiH3Cl*", "its_energy_eV": {"covered": {"rev-vdW-DF2": -0.31, "r²SCAN+rVV10": -0.31, "optB88-vdW": -0.41, "RPBE": 0.17, "range": "0.58 eV, 193% of their mean size (0.10 eV without RPBE)", "signs": "differ, but only by RPBE's"}, "clean": {"rev-vdW-DF2": -0.28, "r²SCAN+rVV10": -0.28, "optB88-vdW": -0.35, "RPBE": 0.14}}, "rise_from_the_clean_face_eV": {"rev-vdW-DF2": -0.03, "r²SCAN+rVV10": -0.02, "optB88-vdW": -0.05, "RPBE": 0.02, "range": "0.07 eV, of values near zero (0.03 eV without RPBE)", "signs": "too near zero to tell"}, "in_rev-vdW-DF2": {"bonded": "it lies clear of the slab", "bonded_on_the_clean_face": "no bond to the slab", "bonds_to_the_slab_Å": "none, and the nearest contact is 4.17 Å", "own_bonds_Å": {"Si1–H2": 1.49, "Si1–H3": 1.49, "Si1–H4": 1.49, "Si1–Cl5": 2.08}, "bader_charge_e": -0.01, "bader_charges_e": {"Si1": 2.68, "H2": -0.65, "H3": -0.64, "H4": -0.64, "Cl5": -0.76}, "work_function_eV": {"the_layer_alone": 5.34, "with_it": 5.49}, "wavenumbers_cm-1": "22 34 42 58 73 125 510 645 651 902 915 919 2177 2192 2203", "to_the_nearest_spectators_Å": ["H2–Br(l) 3.19", "H3–Br(l) 3.20", "H2–Br(l) 3.38"], "structure_Å": "Si1 0.00 0.00 3.72; H2 0.78 0.35 2.51; H3 -1.28 -0.66 3.36; H4 0.80 -0.85 4.65; Cl5 -0.45 1.77 4.70; Br(l) 3.36 -0.90 1.12; Br(l) -2.25 -2.44 0.88; Br(l) 2.15 3.34 1.73"}, "doubts": ["Some of these results are doubtful; see the notes after them."], "notes_on_the_results": {"doubts": ["SiH3Cl*, with the layer, moves an atom of the slab by about 2.15 Å, so it doesn't simply lie on the face as that was cut.", "SiH3Cl* on the clean face has a pose 0.24 eV lower in rev-vdW-DF2 that counts as broken, though its Si–H distance is only 1.93 Å, so its energy depends on where a bond is taken to end.", "In rev-vdW-DF2 3 of 5 starts of SiH3Cl* on the clean face didn't stay as they were. The lowest of those became SiH2Cl* + H*, 0.24 eV below the given state, which may be short-lived.", "The layer itself may not last. In rev-vdW-DF2 a structure of it in which one of the slab's atoms left its site lay 0.65 eV lower, and was set aside."]}, "run_times": ["a search for a fragment's layers with the learned potential PET-MAD (96 atoms): 2,700 s on 16 vCPUs (AMD EPYC).", "anneals by molecular dynamics, and relaxations with a learned potential, and not DFT (84 atoms): 110 s on one shared H100.", "relaxations with a learned potential, and not DFT, 2 runs (84 to 89 atoms): 2 to 3 s each on one shared H100.", "rev-vdW-DF2 relaxation of a slab in our DFT code, 10 runs (84 to 89 atoms): 79 to 448 s each on 16 vCPUs (AMD EPYC, Intel Xeon).", "rev-vdW-DF2 single point on a slab in our DFT code, with a search for lower electronic states, 6 runs (84 to 89 atoms): 21 to 469 s each on 16 vCPUs (AMD EPYC, Intel Xeon).", "a search for a fragment's poses with the learned potential PET-MAD (77 atoms): 206 s on 16 vCPUs (AMD EPYC).", "a search for a fragment's poses among spectators with the learned potential PET-MAD (89 atoms): 835 s on 16 vCPUs (Intel Xeon).", "a search for spectators' places around a held fragment with the learned potential PET-MAD (89 atoms): 359 s on 16 vCPUs (AMD EPYC).", "r²SCAN+rVV10 single point on a slab in our DFT code, with a search for lower electronic states, 3 runs (84 to 89 atoms): 241 to 465 s each on 16 vCPUs (AMD EPYC, Intel Xeon).", "optB88-vdW single point on a slab in our DFT code, with a search for lower electronic states, 3 runs (84 to 89 atoms): 46 to 67 s each on 16 vCPUs (AMD EPYC, Intel Xeon).", "RPBE single point on a slab in our DFT code, with a search for lower electronic states, 3 runs (84 to 89 atoms): 32 to 76 s each on 16 vCPUs (AMD EPYC, Intel Xeon).", "rev-vdW-DF2 force constants of an adsorbate by finite differences in our DFT code (89 atoms): 822 s on 16 vCPUs (Intel Xeon)."]}